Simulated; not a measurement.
{"capacitor": "A film of polar (Pca2₁) Hf₀.₅Zr₀.₅O₂ (111), 6 cation planes thick, at the polar bulk's lattice, between Ru(0001) electrodes, with 1/2 F added for each outermost cation at the top face", "model": "It's a periodic stack at 0 K, which starts as one domain with abrupt, coherent interfaces, though the search may move their outermost anions. One slab of the electrode joins the film's top to the next image's bottom, which shorts the capacitor. The cell's area is 45.3 Å², each plane has 4 of the film's cations, and the electrodes are strained onto it. The alloy is one ordered arrangement, with the same composition in every layer, so its gap can differ from a random alloy's. Unless a change is named, the film starts stoichiometric, with each face ending in a whole plane of O, one for each outermost cation. Its polar axis is at about 55° to its normal. Polarisation is counted from the cubic fluorite's, with every O kept between its two planes of cations.", "method": "Plane-wave PAW DFT in VASP 6.6.1 at 520 eV, with 4 irreducible k-points, Gaussian smearing of 0.15 eV and no spin. For each face the learned potential PET-MAD proposed structures, from a basin-hopping search of the registry and the outermost atoms' places, at one orientation of the electrode. Where it found several low ones, they were ranked by three DFT steps each, in a film of 4 cation planes whose middle was held as in the bulk. The whole stack's atoms and its third cell vector were then relaxed in r²SCAN+rVV10, with PET-MAD proposing the steps. Every other method is a single point on that structure. A barrier is the distance from the Fermi level to the film's band edge, extrapolated to its outermost cations along the straight line of the electrostatic potential at its middle's atoms, whose slope is the field. In a polar (001) fluorite that line is fitted with a tail from each face, which falls to 31% a plane, so its field is the one that the middle would have without the faces' distortions. r²SCAN+rVV10's edges are those of a crystal that repeats the film's middle, on a Γ-centred mesh and without spin–orbit coupling. Each other method's edges are those, moved by its difference from r²SCAN+rVV10 in the bulk. r²SCAN+rVV10, PBEsol, LDA and RPBE, whose gaps are too small, are each self-consistent in the whole stack, as is TASK, whose gap is wider. The values with HSE06's edges keep r²SCAN+rVV10's potential and Fermi level in the stack. The polarisation is the Berry phase of the crystal that repeats the middle, and the displacement field adds the electrons' response to the film's field, by PBEsol's optical permittivity. A layer's offset is null where it lacks a fifth or more of the bulk's anions. A contact is a pair within 1.2 times the sum of its covalent radii, and isn't a bond where anions lie between two metals.", "known_errors": "These ideal interfaces miss our marks against measured ones, which are rough, oxidised and full of defects. Our 52 barriers with HSE06's edges are a mean of 0.6 eV (28%) off, counting three that we couldn't calculate as wholly wrong, and their changes between electrodes 0.47 eV (94%), with 71% of signs right. In GaN the Fermi level always came out too near the valence band, by up to 1.2 eV. In our own tests, HSE06 in the whole stack differed from its edges alone by a mean of 0.15 eV, and by up to 0.7 (25%). An electrode twice as thick moved two stacks' barriers by up to 0.07 eV (3%), and Quantum ESPRESSO matched VASP's PBEsol barriers to a mean of 0.01 eV (under 1%). The barriers' changes on switching also miss our mark. Eight are a mean of 0.7 eV (130%) from measured ones, which is worse than guessing no change. SrRuO₃'s screening length on BaTiO₃ is 2.1 and 3.4 times two measured ones. An electrode twice as thick moved two stacks' changes by 0.05 eV (14 and 10%). The four built-in voltages that we checked against measurements were a mean of 1.3 V (about 190%) off, and two had the wrong sign. These energies have no measured values to be checked against. Faces of nearly the same energy can have very different barriers, and the search can miss a lower one. Between HfO₂, Hf₀.₅Zr₀.₅O₂ and ZrO₂ on one electrode, beyond the usual shift between those films, 30% of the barriers differed by over 0.25 eV (14% of their mean), and the worst by 2.5 eV, which can reverse the change on switching. So such a difference may come from the face that was found, and not from the film or electrode.", "the_film's_bulk": {"lattice": "stress-free", "atoms_in_its_cell": 12, "that_cell's_r²SCAN+rVV10_edges_A": [5.245, 5.035, 5.057], "angles_deg": [90.0, 90.0, 90.0], "gaps_eV": {"r²SCAN+rVV10": 4.59, "PBEsol": 4.03, "LDA": 3.97, "RPBE": 4.14, "TASK": 5.33, "HSE06": 5.75}, "the_polar_phase's_r²SCAN+rVV10_polarisation_across_the_film_uC_per_cm2": 31.9, "its_PBEsol_optical_permittivity": 5.31}, "the_electrodes": {"crystal": "hcp Ru", "face": "Ru(0001)", "r²SCAN+rVV10_bulk_a_b_c_A": [2.699, 2.699, 4.255], "principal_strains_to_fit_the_film_percent": [2.6, -0.1], "atomic_planes": 6, "atoms_in_its_first_plane": {"Ru": 7}}, "on_switching": {"about": "Each polarity has its own lowest interfaces, so these include any change in their bonding or registry, which a real electrode may not follow. The effective screening length is ε₀ times the barrier's change over the displacement field's, and is negative where that bonding outweighs the imperfect screening.", "the_bottom_electrode": {"electron_barrier_with_the_polarisation_pointing_away_less_towards_it_eV": {"the_methods_agree_in_sign": "yes"}}, "the_top_electrode": {"electron_barrier_with_the_polarisation_pointing_away_less_towards_it_eV": {"the_methods_agree_in_sign": "yes", "PBEsol_on_a_finer_k-mesh": -0.3}}, "built-in_voltage_as_the_top's_electron_barrier_less_the_bottom's_interpolated_to_no_displacement_field_V": {"the_methods_agree_in_sign": "too close to tell"}, "mean_of_the_two_electron_barriers_upwards_less_downwards_eV": {"r²SCAN+rVV10": 0.11, "PBEsol": 0.07, "LDA": 0.08, "RPBE": 0.09, "TASK": 0.17, "the_methods_agree_in_sign": "yes"}, "energy_polarised_upwards_less_downwards_J_per_m2": {"r²SCAN+rVV10": -0.4, "PBEsol": -0.34, "LDA": -0.44, "RPBE": -0.03, "the_methods_agree_in_sign": "too close to tell", "PBEsol_on_a_finer_k-mesh": -0.31}, "r²SCAN+rVV10_voltage_on_the_top_electrode_that_would_make_both_equally_stable_to_first_order_V": 0.54}, "what_the_change_does": {"about": "These are against the same capacitor with no change. The changed face was searched afresh, so they include any change in its reconstruction or registry, which can outweigh a small change's own effect. The F comes from F₂ at 0 K, with no zero-point energy or correction of the molecule's binding.", "without_the_change": "It stays polar, with 109% of the bulk's polarisation across its middle.", "polarised_upwards": {"outcome": "It stays polar, with 116% of the bulk's polarisation across its middle.", "shift_of_the_top's_electron_barrier_eV": {"the_methods_agree_in_sign": "yes"}, "energy_of_the_change_eV_for_each_atom_added": {"r²SCAN+rVV10": -4.01, "PBEsol": -3.52, "LDA": -3.91, "RPBE": -3.11, "the_methods_agree_in_sign": "yes", "PBEsol_on_a_finer_k-mesh": -3.5}}, "polarised_downwards": {"outcome": "It stays polar, with 109% of the bulk's polarisation across its middle.", "shift_of_the_top's_electron_barrier_eV": {"r²SCAN+rVV10": -0.06, "PBEsol": -0.03, "LDA": -0.03, "RPBE": -0.05, "TASK": -0.15, "the_methods_agree_in_sign": "too close to tell"}, "energy_of_the_change_eV_for_each_atom_added": {"r²SCAN+rVV10": -3.45, "PBEsol": -3.04, "LDA": -3.28, "RPBE": -3.07, "the_methods_agree_in_sign": "yes", "PBEsol_on_a_finer_k-mesh": -3.06}}}, "polarised_upwards": {"outcome": "It stays polar, with 116% of the bulk's polarisation across its middle.", "between_the_outermost_cation_planes_A": 14.74, "barriers_at_the_bottom_and_top_eV": {"HSE06's edges on r²SCAN+rVV10's line-up": {"for_electrons": [2.31, 2.56], "for_holes": [3.48, 3.23]}, "r²SCAN+rVV10": {"for_electrons": [1.89, 2.14], "for_holes": [2.75, 2.49]}, "PBEsol": {"for_electrons": [1.61, 1.84], "for_holes": [2.46, 2.23]}, "LDA": {"for_electrons": [1.56, 1.78], "for_holes": [2.46, 2.24]}, "RPBE": {"for_electrons": [1.68, 1.92], "for_holes": [2.5, 2.27]}, "TASK": {"for_electrons": [2.26, 2.55], "for_holes": [3.11, 2.82]}, "PBEsol_on_a_finer_k-mesh": {"for_electrons": [1.61, 1.83], "for_holes": [2.46, 2.24]}}, "r²SCAN+rVV10_in_the_middle": {"upward_polarisation_of_its_structure_at_no_field_uC_per_cm2": 37.0, "upward_displacement_field_uC_per_cm2": 37.8, "strain_across_the_film_percent": -0.3}, "r²SCAN+rVV10_cation_planes_from_the_bottom": {"height_A": [0.0, 2.96, 5.91, 8.86, 11.78, 14.74], "cations'_offset_above_their_layer's_anions_A": [0.17, 0.2, 0.19, 0.19, 0.19, 0.09], "that_offset_in_the_bulk_A": [0.17, 0.17, 0.17, 0.17, 0.17, 0.17], "states_at_the_Fermi_level_per_eV_and_cation": [0.084, 0.0049, 0.00023, 0.00018, 0.0036, 0.079], "cations'_mean_Bader_charge_e": [2.57, 2.67, 2.67, 2.67, 2.67, 2.59]}, "r²SCAN+rVV10_interfaces": {"bottom": {"outermost_cations_to_the_electrode's_first_plane_A": 2.9, "that_plane's_buckling_A": 0.15, "outermost_non-metals'_heights_beyond_those_cations_A": {"O": [0.74, 0.8, 0.85, 0.99]}, "contacts_from_the_film_to_the_electrode": [{"pair": "O–Ru", "per_nm2": 11.0, "shortest_and_mean_A": [1.98, 2.18]}, {"pair": "Zr–Ru", "per_nm2": 17.7, "shortest_and_mean_A": [2.97, 3.45]}, {"pair": "Hf–Ru", "per_nm2": 15.5, "shortest_and_mean_A": [3.01, 3.43]}], "Bader_charge_of_the_electrode's_nearer_half_e_per_nm2": 1.43, "outermost_non-metals'_mean_Bader_charges_e": {"O": -1.24}, "search": "Of 192 structures relaxed on PET-MAD, no other was distinct and low enough to try in DFT."}, "top": {"outermost_cations_to_the_electrode's_first_plane_A": 3.02, "that_plane's_buckling_A": 0.19, "outermost_non-metals'_heights_beyond_those_cations_A": {"F": [-0.83, 1.07], "O": [0.76, 0.78, 0.88, 1.0]}, "contacts_from_the_film_to_the_electrode": [{"pair": "O–Ru", "per_nm2": 8.8, "shortest_and_mean_A": [2.04, 2.17]}, {"pair": "F–Ru", "per_nm2": 2.2, "shortest_and_mean_A": [2.07, 2.07]}, {"pair": "Zr–Ru", "per_nm2": 17.7, "shortest_and_mean_A": [3.03, 3.54]}, {"pair": "Hf–Ru", "per_nm2": 13.3, "shortest_and_mean_A": [3.12, 3.48]}], "the_film_is_reconstructed_here": "Its atoms under the outermost cations lie up to 0.7 Å from the bulk's sites.", "Bader_charge_of_the_electrode's_nearer_half_e_per_nm2": 1.45, "outermost_non-metals'_mean_Bader_charges_e": {"F": -0.78, "O": -1.25}, "search": "PET-MAD relaxed 192 structures, and DFT tried 4. In J/m² over the chosen one they had 0.00, 0.00, 0.02, 0.12 in r²SCAN+rVV10, roughly, and -0.02, 0.00, 0.04, 0.10 on PET-MAD."}}, "r²SCAN+rVV10_structure": {"formula": "O48Hf12Zr12F2Ru42", "cell_A": [[-3.486, 6.227, 0.0], [-7.27, 0.0, 0.0], [1.152, -0.895, 31.067]], "only_these_atoms_are_printed": "those from 0.7 Å inside the outermost cations' planes to 3.7 Å outside", "atoms_x_y_z_A": "Ru -5.82 2.93 -2.96; Ru -7.86 4.69 -2.95; Ru -3.80 1.13 -2.93; Ru -6.33 0.36 -2.91; Ru -1.19 1.99 -2.89; Ru -3.27 3.82 -2.84; Ru -5.33 5.57 -2.80; O -7.82 4.43 -0.99; O -1.09 1.61 -0.85; O -5.65 1.05 -0.80; O -3.30 4.17 -0.74; O -5.47 5.33 -0.45; Hf -3.54 6.17 -0.11; Zr -5.20 3.17 -0.06; Zr -7.36 6.19 -0.03; Hf -8.96 3.21 0.19; O -3.53 1.99 0.52; O -4.94 5.47 14.22; Hf -6.61 4.31 14.52; Zr -0.95 1.21 14.74; Zr -3.27 4.28 14.85; Hf -4.71 1.31 14.87; O -2.79 2.00 15.51; O -6.47 0.23 15.52; O -5.08 3.37 15.63; O -7.41 5.66 15.75; F -7.67 2.96 15.82; Ru -3.06 1.79 17.68; Ru -5.87 0.78 17.72; Ru -5.13 3.56 17.72; Ru -7.24 5.36 17.76; Ru -4.60 6.21 17.79; Ru -2.60 4.43 17.80; Ru -7.81 2.67 17.86"}}, "polarised_downwards": {"outcome": "It stays polar, with 109% of the bulk's polarisation across its middle.", "between_the_outermost_cation_planes_A": 14.72, "barriers_at_the_bottom_and_top_eV": {"HSE06's edges on r²SCAN+rVV10's line-up": {"for_electrons": [2.48, 2.18], "for_holes": [3.29, 3.58]}, "r²SCAN+rVV10": {"for_electrons": [2.06, 1.76], "for_holes": [2.55, 2.85]}, "PBEsol": {"for_electrons": [1.77, 1.53], "for_holes": [2.26, 2.51]}, "LDA": {"for_electrons": [1.71, 1.47], "for_holes": [2.27, 2.52]}, "RPBE": {"for_electrons": [1.84, 1.57], "for_holes": [2.31, 2.58]}, "TASK": {"for_electrons": [2.43, 2.04], "for_holes": [2.91, 3.3]}, "PBEsol_on_a_finer_k-mesh": {"for_electrons": [1.77, 1.53], "for_holes": [2.27, 2.5]}}, "upward_field_in_the_film_MV_per_cm": {"r²SCAN+rVV10": -2.0, "PBEsol": -1.7, "LDA": -1.7, "RPBE": -1.8, "TASK": -2.7}, "r²SCAN+rVV10_in_the_middle": {"upward_polarisation_of_its_structure_at_no_field_uC_per_cm2": -34.7, "upward_displacement_field_uC_per_cm2": -35.6, "strain_across_the_film_percent": -0.1}, "r²SCAN+rVV10_cation_planes_from_the_bottom": {"height_A": [0.0, 2.93, 5.88, 8.83, 11.77, 14.72], "cations'_offset_above_their_layer's_anions_A": [-0.23, -0.18, -0.18, -0.18, -0.18, -0.44], "that_offset_in_the_bulk_A": [-0.17, -0.17, -0.17, -0.17, -0.17, -0.17], "states_at_the_Fermi_level_per_eV_and_cation": [0.13, 0.0061, 0.00032, 6.4e-05, 0.001, 0.021], "nearest_phase_of_each_layer": ["polar downwards, but distorted", "polar downwards", "polar downwards", "polar downwards", "polar downwards", null], "cations'_mean_Bader_charge_e": [2.52, 2.67, 2.67, 2.67, 2.67, 2.67]}, "r²SCAN+rVV10_interfaces": {"bottom": {"outermost_cations_to_the_electrode's_first_plane_A": 2.8, "that_plane's_buckling_A": 0.16, "outermost_non-metals'_heights_beyond_those_cations_A": {"O": [-0.32, 0.65, 0.74, 0.79]}, "contacts_from_the_film_to_the_electrode": [{"pair": "O–Ru", "per_nm2": 6.6, "shortest_and_mean_A": [2.04, 2.09]}, {"pair": "Zr–Ru", "per_nm2": 17.7, "shortest_and_mean_A": [2.95, 3.4]}, {"pair": "Hf–Ru", "per_nm2": 13.3, "shortest_and_mean_A": [2.97, 3.29]}], "Bader_charge_of_the_electrode's_nearer_half_e_per_nm2": -0.78, "outermost_non-metals'_mean_Bader_charges_e": {"O": -1.27}, "search": "PET-MAD relaxed 192 structures, and DFT tried 4. In J/m² over the chosen one they had 0.00, 0.05, 0.06, 0.30 in r²SCAN+rVV10, roughly, and 0.00, 0.02, 0.09, 0.31 on PET-MAD."}, "top": {"outermost_cations_to_the_electrode's_first_plane_A": 3.6, "that_plane's_buckling_A": 0.11, "outermost_non-metals'_heights_beyond_those_cations_A": {"F": [0.8, 1.17], "O": [0.57, 0.69, 2.07, 2.4]}, "contacts_from_the_film_to_the_electrode": [{"pair": "O–Ru", "per_nm2": 13.3, "shortest_and_mean_A": [2.02, 2.1]}, {"pair": "Zr–Ru", "per_nm2": 4.4, "shortest_and_mean_A": [3.64, 3.72]}, {"pair": "Hf–Ru", "per_nm2": 4.4, "shortest_and_mean_A": [3.68, 3.69]}], "Bader_charge_of_the_electrode's_nearer_half_e_per_nm2": 3.42, "outermost_non-metals'_mean_Bader_charges_e": {"F": -0.79, "O": -1.18}, "search": "PET-MAD relaxed 192 structures, and DFT tried 4. In J/m² over the chosen one they had 0.00, 0.02, 0.06, 0.07 in r²SCAN+rVV10, roughly, and 0.00, 0.01, 0.02, 0.08 on PET-MAD."}}, "r²SCAN+rVV10_structure": {"formula": "O48Hf12Zr12F2Ru42", "cell_A": [[-3.486, 6.227, 0.0], [-7.27, 0.0, 0.0], [-1.534, -3.03, 31.554]], "only_these_atoms_are_printed": "those from 0.7 Å inside the outermost cations' planes to 3.7 Å outside", "atoms_x_y_z_A": "Ru -8.16 2.15 -2.87; Ru -6.08 0.38 -2.84; Ru -5.49 2.99 -2.81; Ru -2.87 3.89 -2.81; Ru -3.43 1.29 -2.79; Ru -7.61 4.82 -2.77; Ru -4.82 5.80 -2.71; O -5.69 2.85 -0.79; O -7.77 4.52 -0.74; O -4.21 6.11 -0.65; Hf -5.85 4.86 -0.08; Zr -9.67 4.93 -0.06; Zr -7.51 1.97 0.00; Hf -4.01 1.97 0.14; O -2.12 2.71 0.32; O -5.72 0.74 0.56; O -7.33 4.26 14.15; Hf -1.72 2.95 14.46; Zr -5.56 3.04 14.67; Zr -6.92 6.18 14.82; O -5.21 0.98 14.92; Hf -7.25 0.08 14.93; O -5.08 5.02 15.29; O -7.40 2.08 15.41; F -9.56 4.61 15.52; F -2.86 1.92 15.89; O -7.32 5.66 16.79; O -7.05 0.02 17.12; Ru -7.52 1.62 18.26; Ru -4.38 4.99 18.27; Ru -8.85 5.95 18.29; Ru -6.93 4.21 18.32; Ru -2.29 3.22 18.34; Ru -4.86 2.49 18.35; Ru -2.95 0.60 18.37"}}, "run_times": ["r²SCAN+rVV10 relaxation of the film's bulk crystal in VASP (12 atoms): 830 s on 32 vCPUs (AMD EPYC).", "r²SCAN+rVV10, PBEsol, LDA, RPBE, TASK band edges of the film's bulk crystal in VASP (12 atoms): 117 s on 32 vCPUs (AMD EPYC).", "HSE06 band edges of the film's bulk crystal in VASP (12 atoms): 3,415 s on 32 vCPUs (AMD EPYC).", "r²SCAN+rVV10 Berry phases and PBEsol optical permittivity of the film's bulk crystal in VASP (12 atoms): 938 s on 32 vCPUs (AMD EPYC).", "r²SCAN+rVV10 relaxation of an electrode's bulk crystal in VASP (2 atoms): 217 s on 16 vCPUs (AMD EPYC).", "r²SCAN+rVV10 relaxation and single points of a molecule in VASP (2 atoms): 257 s on 16 vCPUs (AMD EPYC).", "search for an interface's structure with the learned potential PET-MAD, 4 runs (78 to 80 atoms): 348 to 589 s each on 32 vCPUs (AMD EPYC).", "first relaxation of a capacitor with the learned potential PET-MAD, 15 runs (90 to 116 atoms): 12 to 27 s each on 8 vCPUs (AMD EPYC, Intel Xeon).", "r²SCAN+rVV10 relaxation of a capacitor in VASP, with steps from PET-MAD, 15 runs (90 to 116 atoms): 1,007 to 3,127 s each on 32 vCPUs (AMD EPYC, Intel Xeon).", "r²SCAN+rVV10 single point of a capacitor in VASP, with Bader charges by critic2, 3 runs (114 to 116 atoms): 701 to 998 s each on 32 vCPUs (AMD EPYC, Intel Xeon).", "PBEsol, LDA, RPBE single points of a capacitor in VASP, 3 runs (114 to 116 atoms): 815 to 1,160 s each on 32 vCPUs (AMD EPYC, Intel Xeon).", "PBEsol single point of a capacitor in VASP, 3 runs (114 to 116 atoms): 909 to 1,480 s each on 32 vCPUs (AMD EPYC, Intel Xeon).", "r²SCAN+rVV10 single point of a capacitor with spin in VASP, 3 runs (114 to 116 atoms): 1,812 to 2,538 s each on 32 vCPUs (AMD EPYC, Intel Xeon).", "TASK single point of a capacitor in VASP, 3 runs (114 to 116 atoms): 727 to 1,442 s each on 32 vCPUs (AMD EPYC, Intel Xeon).", "r²SCAN+rVV10 band edges and Berry phase of a crystal that repeats the film's middle in VASP, 3 runs (12 atoms): 73 to 121 s each on 32 vCPUs (AMD EPYC, Intel Xeon)."]}